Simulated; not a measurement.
{"formula": "Ba5Ga2Sn5", "space_group": "C2/m", "property": "Mössbauer parameters", "of": {"nucleus": "119Sn"}, "method": {"name": "r²SCAN", "program": "dft", "known_error": "In our tests its isomer shifts missed 27 measured ones by 0.12 mm/s on average, and its splittings were typically a quarter off, and too large for tin(II)."}, "notes": ["The parameters are for atoms at rest. Velocities are for the γ ray of 23.87 keV. The splitting has the sign of eQVzz, for the excited level's tabulated quadrupole moment Q of −132 mb (Stone, IAEA, INDC(NDS)-0833, 2021). A site's number counts its element's sites in the structure's order.", "The isomer shift is against CaSnO₃ or SnO₂, from the density at the nucleus by a straight line that is fitted to the measured shifts of 27 sites. How well it ranks similar crystals hasn't been tested.", "Spin–orbit coupling is left out, which can move the gradients at and beside Sn. In our tests it moved some heavy elements' by next to nothing, and Bi's in Bi₂Se₃ by over half.", "Where the asymmetry is near 1, the signs and Vzz's axis say little."], "structure": {"cell": {"a": 18.223, "b": 4.394, "c": 13.203, "beta": 124.64}, "sites": [["Ba", "2a", 0, 0, 0], ["Ba", "4i", 0.3109, 0, 0.4129], ["Ba", "4i", 0.3836, 0, 0.1941], ["Ga", "4i", 0.3792, 0, 0.7437], ["Sn", "2c", 0, 0, 0.5], ["Sn", "4i", 0.0766, 0, 0.3251], ["Sn", "4i", 0.3056, 0, 0.8703]], "relaxed_in": "r²SCAN", "starting_structure": "a calculated one from the Alexandria database"}, "values": {"sites": {"Sn1": {"isomer_shift_mm_per_s": 2.44, "quadrupole_splitting_mm_per_s": 2.54, "Vzz_1e21_V_per_m2": -28.1, "asymmetry": 0.76, "Vzz_axis": "at 85° to its shortest bond (to Sn)"}, "Sn2": {"isomer_shift_mm_per_s": 2.02, "quadrupole_splitting_mm_per_s": 0.8, "Vzz_1e21_V_per_m2": -9.61, "asymmetry": 0.11, "Vzz_axis": "at 90° to its shortest bond (to Ga)"}, "Sn3": {"isomer_shift_mm_per_s": 2.17, "quadrupole_splitting_mm_per_s": -1.58, "Vzz_1e21_V_per_m2": 16.6, "asymmetry": 0.97, "Vzz_axis": "along b"}}, "mean_isomer_shift_mm_per_s": 2.16}, "ground_state": {"method": "r²SCAN", "program": "dft", "energy_above_hull_meV_per_atom": 97, "magnetic_order": "none"}, "notes_on_the_results": {"notes": ["At Sn3, a coarser mesh of k-points changes the quadrupole splitting by 0.08 mm/s.", "By Löwdin's projections, Sn1's valence shell holds 1.54 s and 2.70 p electrons, of which the p orbital along the axis of Vzz holds 1.13 electrons, and the two across it 0.79 each on average; Sn2's valence shell holds 1.31 s and 2.86 p electrons, of which the p orbital along the axis of Vzz holds 1.09 electrons, and the two across it 0.89 each on average; Sn3's valence shell holds 1.43 s and 2.89 p electrons, of which the p orbital along the axis of Vzz holds 0.85 electrons, and the two across it 1.02 each on average. These counts move charge from anions to cations, so they compare only between sites with like neighbours, and to about 0.03 electron. In our tests such counts followed large changes of a gradient, but not always those of about 10%. In a few test crystals an s electron was worth about +3.6 mm/s of shift, and a p electron −0.4."]}, "run_times": {"this_property": ["r²SCAN single point with electric field gradients, 2 runs (12 atoms): 18 s (450 k-points) and 18 s (240 k-points) on 16 vCPUs.", "r²SCAN single point (12 atoms, 240 k-points): 16 s on 16 vCPUs (AMD EPYC).", "Together these used 14 vCPU-minutes."]}}